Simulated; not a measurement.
{"formula": "Rb2PdBr3Cl", "space_group": "Amm2", "property": "refractive index and optical absorption", "method": {"name": "r²SCAN+rVV10 by independent particles, moved to HSE06's gap, without excitons, local fields, phonons or spin–orbit coupling", "program": "dft", "known_error": "In our tests on 54 crystals with direct gaps over 1.2 eV, it missed the refractive index measured below the gap by 3% on average, while Abbe numbers were about a quarter too high, and absorption near the edge was often only half the measured."}, "notes": ["If this gap lies between the filled and the empty d levels of Pd, excitations within that shell can absorb light far below it.", "The onsets share the error of HSE06's gap. We have no test on such crystals, and in our tests on nine compounds of Pd, Pt or Ir without moments, none an oxide, fluoride or chloride, HSE06 missed the measured gap by 0.3 eV on average, either way.", "Coordinates of k are in the reciprocal axes of the conventional cell.", "The remaining notes are on the crystal's structure and ground state.", "In our tests on compounds of Rh, Ir, Pd, Pt or Au with oxygen or a halogen, the gap in r²SCAN+rVV10 was typically 30 to 50% narrower than HSE06's, which may itself be too wide."], "caution": "Some of these results are doubtful; see the notes after them.", "structure": {"cell": {"a": 4.406, "b": 10.229, "c": 10.753}, "sites": [["Rb", "4d", 0, 0.2395, 0], ["Pd", "2b", 0.5, 0, 0.2503], ["Br", "2b", 0.5, 0, 0.4773], ["Br", "4e", 0.5, 0.2404, 0.2501], ["Cl", "2b", 0.5, 0, 0.0329]], "relaxed_in": "r²SCAN+rVV10", "starting_structure": "a calculated one from the Open Quantum Materials Database"}, "values": {"refractive_index_at_long_wavelengths": 1.78, "electronic_permittivity": 3.16, "refractive_index_at_589_nm": 1.83, "refractive_index_at_589_nm_by_polarisation": {"along a": 1.64, "along b": 1.95, "along c": 1.9}, "birefringence_at_long_wavelengths": 0.247, "birefringence_at_589_nm": 0.305, "abbe_number": null, "onset_of_direct_absorption_at_1_per_μm_eV": 3.6, "onset_above_band_gap_eV": 0.9, "onset_of_direct_absorption_at_10_per_μm_eV": 3.92, "direct_absorption_at_589_nm_per_μm": 0, "efficiency_of_an_ideal_solar_cell_0.5_μm_thick_by_direct_absorption_percent": 1.3}, "ground_state": {"method": "r²SCAN+rVV10", "program": "dft", "energy_above_hull_meV_per_atom": 1, "magnetic_order": "none"}, "notes_on_the_results": {"notes": ["Every transition is moved up by 1.18 eV, which makes the least direct gap 2.70 eV, as in HSE06. That is also its band gap.", "The transition across r²SCAN+rVV10's least direct gap, at the zone-boundary point k = (0, 0, 1), is forbidden or nearly so: its Kane energy 2|p|²/m is under 0.01 eV. The first transition at that point whose mean Kane energy is 1 eV or more lies 1.70 eV higher.", "Direct absorption that is under 1 per μm, but can still matter in a thick piece, begins at the least direct gap of 2.70 eV.", "Some polarisation reaches 1 per μm at 3.43 eV, and at 5.89 eV all of them do, a spread of 2.46 eV. By axis, it is first reached at 5.89 eV along a, 3.56 eV along b and 3.43 eV along c. In between, the strongest absorption falls back to 1.0 per μm, at 4.14 eV.", "Up to 10 eV, the mean ε₂, smoothed by 0.1 eV, has peaks of 1.0 at 4.0 eV, 3.2 at 4.4 eV, 3.4 at 5.5 eV and 1.3 at 6.7 eV.", "The mean index rises by 0.0474 from 656 to 486 nm, for an Abbe number of 17.6, which doesn't count, since the crystal absorbs at or near those wavelengths.", "Sunlight (AM1.5G) offers 4.0 mA/cm² above the band gap of 2.70 eV, of which a film 500 nm thick on a mirror, with no reflection at its front, absorbs 0.6. With only the radiative loss of a perfect absorber with that gap, a film's efficiency would be 1.3%.", "Spin–orbit coupling, which is left out, narrows the band gap by 0.08 eV, and may move the onsets by as much."]}, "run_times": {"this_property": ["HSE06 single point with band energies, 2 runs (7 atoms, 45 k-points): 12 s (bands at 1 k-point) and 13 s (bands at 5 k-points) on 16 vCPUs (AMD EPYC).", "r²SCAN+rVV10 single point with independent-particle optics (7 atoms, 64 k-points, 79 bands, k·p interpolation between the k-points): 93 s on 4 vCPUs (AMD EPYC).", "r²SCAN+rVV10 single point with independent-particle optics (7 atoms, 64 k-points, 1 k-point for the optics, 20 empty bands): 31 s on 4 vCPUs (Intel Xeon).", "Together these used 15 vCPU-minutes."]}}